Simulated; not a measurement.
{"formula": "C30H24Mo4N6Ni2O14", "space_group": "P-1", "property": "refractive index and optical absorption", "method": {"name": "r²SCAN+rVV10 by independent particles, moved to HSE06's gap, without excitons, local fields, phonons or spin–orbit coupling", "program": "dft", "known_error": "We have no test on magnets, and in our tests on 54 other crystals with direct gaps over 1.2 eV, it missed the refractive index measured below the gap by 3% on average."}, "notes": ["In a magnet one shift for all transitions is crude, and those within an ion's own shell, which colour many such crystals, are missing.", "The onsets share the error of HSE06's gap. In our tests on 44 magnetic insulators of 3d metals, HSE06 missed the measured gap, mostly an edge of absorption, by 0.7 eV on average, and was usually too wide.", "Coordinates of k are in the reciprocal axes of the conventional cell.", "The remaining notes are on the crystal's structure and ground state.", "Without a U, the gap in r²SCAN+rVV10 of a compound with moments on an open d shell can be several times too narrow.", "r²SCAN+rVV10 can choose the wrong magnetic order, or give one to a crystal that really has none."], "caution": "The crystal's structure or ground state is in some doubt; see the notes after the results.", "values": {"refractive_index_at_long_wavelengths": 1.92, "electronic_permittivity": 3.67, "refractive_index_at_589_nm": 1.97, "refractive_index_at_589_nm_by_polarisation": {"at 13° from c": 1.8, "at 27° from a": 2.02, "at 42° from b": 2.09}, "birefringence_at_long_wavelengths": 0.261, "birefringence_at_589_nm": 0.293, "abbe_number": 22, "onset_of_direct_absorption_at_1_per_μm_eV": 3.88, "onset_above_band_gap_eV": 0.46, "onset_of_direct_absorption_at_10_per_μm_eV": 5.07, "direct_absorption_at_589_nm_per_μm": 0, "efficiency_of_an_ideal_solar_cell_0.5_μm_thick_by_direct_absorption_percent": 0.4}, "structure": {"cell": {"a": 7.085, "b": 10.976, "c": 11.191, "alpha": 98.16, "beta": 90.25, "gamma": 105.71}, "sites": [["N", "2i", 0.0023, 0.276, 0.297], ["N", "2i", 0.1848, 0.1874, 0.0081], ["N", "2i", 0.2219, 0.1634, 0.5477], ["H", "2i", 0.0421, 0.7291, 0.9713], ["H", "2i", 0.0408, 0.2566, 0.6423], ["H", "2i", 0.0764, 0.5919, 0.3699], ["H", "2i", 0.1871, 0.6125, 0.6751], ["H", "2i", 0.1639, 0.4911, 0.028], ["H", "2i", 0.212, 0.1772, 0.2711], ["H", "2i", 0.3041, 0.4529, 0.7142], ["H", "2i", 0.2948, 0.7277, 0.4803], ["H", "2i", 0.3407, 0.6661, 0.0182], ["H", "2i", 0.4321, 0.1232, 0.9921], ["H", "2i", 0.4269, 0.0825, 0.4655], ["H", "2i", 0.4911, 0.3671, 0.3152], ["Ni", "1a", 0, 0, 0], ["Ni", "1b", 0, 0, 0.5], ["Mo", "2i", 0.2537, 0.9086, 0.7259], ["Mo", "2i", 0.2568, 0.8967, 0.2243], ["C", "2i", 0.0334, 0.6101, 0.6754], ["C", "2i", 0.1147, 0.29, 0.0183], ["C", "2i", 0.114, 0.5025, 0.3507], ["C", "2i", 0.1901, 0.2655, 0.6163], ["C", "2i", 0.1888, 0.2712, 0.2938], ["C", "2i", 0.232, 0.4132, 0.0167], ["C", "2i", 0.3096, 0.4991, 0.3486], ["C", "2i", 0.3383, 0.3755, 0.6551], ["C", "2i", 0.3451, 0.3798, 0.3185], ["C", "2i", 0.3784, 0.2072, 0.9971], ["C", "2i", 0.4058, 0.1682, 0.5177], ["C", "2i", 0.4343, 0.435, 0.0024], ["C", "2i", 0.4384, 0.7246, 0.4498], ["C", "2i", 0.4704, 0.6166, 0.3803], ["C", "2i", 0.4944, 0.6728, 0.0065], ["O", "2i", 0.1181, 0.9558, 0.8457], ["O", "2i", 0.1359, 0.9641, 0.3415], ["O", "2i", 0.173, 0.9074, 0.5754], ["O", "2i", 0.1645, 0.7326, 0.2055], ["O", "2i", 0.2122, 0.9499, 0.089], ["O", "2i", 0.3872, 0.8022, 0.7471], ["O", "2i", 0.4748, 0.0616, 0.7403]], "relaxed_in": "r²SCAN+rVV10", "starting_structure": "a measured one from the Crystallography Open Database"}, "ground_state": {"method": "r²SCAN+rVV10", "program": "dft", "energy_above_hull_meV_per_atom": 188, "magnetic_order": "ferromagnetic", "kind_of_order_is_decided_in_this_method": false}, "notes_on_the_results": {"notes": ["Every transition is moved up by 1.46 eV, which makes the least direct gap 3.42 eV, as in HSE06. That is also its band gap.", "The transition across r²SCAN+rVV10's least direct gap, at the zone-boundary point k = (0, 0.5, 0), is weak: its Kane energy 2|p|²/m is 0.02 eV, as a mean over polarisations. The first transition at that point whose mean Kane energy is 1 eV or more lies 1.76 eV higher.", "Direct absorption that is under 1 per μm, but can still matter in a thick piece, begins at the least direct gap of 3.42 eV.", "Some polarisation reaches 1 per μm at 3.85 eV, and at 4.08 eV all of them do, a spread of 0.23 eV. The first polarisation lies at 36° from c and the last at 37° from a, 63° apart.", "Up to 10 eV, the mean ε₂, smoothed by 0.1 eV, has peaks of 6.3 at 5.4 eV, 5.2 at 7.3 eV and 2.7 at 9.2 eV.", "The remaining notes are on the crystal's structure and ground state.", "The magnetic order is undecided, since the lowest states are too close to rank with confidence."]}, "run_times": {"this_property": ["HSE06 single point with band energies (80 atoms, 12 k-points, bands at 6 k-points, spin-polarised): 2.0 min on 32 vCPUs (AMD EPYC).", "r²SCAN+rVV10 single point with independent-particle optics (80 atoms, 48 k-points, 24-point k-mesh for the optics, 404 bands, k·p interpolation between the k-points, spin-polarised): 4.3 min on 16 vCPUs (AMD EPYC).", "r²SCAN+rVV10 single point with independent-particle optics (80 atoms, 48 k-points, 1 k-point for the optics, 134 empty bands, spin-polarised): 5.4 min on 16 vCPUs (AMD EPYC).", "Together these used 3.6 vCPU-hours."]}}